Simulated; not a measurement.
{"formula": "Y3Pd4Si4", "space_group": "Immm", "property": "Bader charges", "method": {"name": "r²SCAN, with Bader's analysis of the density", "program": "our DFT code", "known_error": "In our tests on over 100 crystals, our DFT code's and VASP's mean charges of an element differed by 0.01 e in the median, and by about 0.3 e at most, in perchlorates, where our DFT code's match a calculation with all the electrons."}, "notes": ["Sites are numbered by element in the order of the structure's list, and are given only where an element's atoms differ by 0.05 e or more.", "A Bader charge is not an oxidation state: in a salt it's usually smaller, and in an alloy it also counts how the atoms share the space.", "Our own script averages the atoms' charges, and gives any maximum of the density on a bond between two like atoms of a non-metal or metalloid to those atoms.", "Electrons between the atoms, as in an electride, count as an atom's unless the density has a maximum there."], "structure": {"cell": {"a": 4.02, "b": 4.179, "c": 24.313}, "sites": [["Y", "2a", 0, 0, 0], ["Y", "4j", 0.5, 0, 0.3541], ["Pd", "4i", 0, 0, 0.2497], ["Pd", "4j", 0.5, 0, 0.0964], ["Si", "4i", 0, 0, 0.4516], ["Si", "4j", 0.5, 0, 0.1942]], "relaxed_in": "r²SCAN", "starting_structure": "a calculated one from the Alexandria database"}, "values": {"mean_charges_e": {"Y": 1.79, "Pd": -1.15, "Si": -0.19}, "charges_of_unlike_sites_e": {"Pd1": -0.88, "Pd2": -1.41, "Si1": -0.56, "Si2": 0.17}, "mean_basin_volumes_Å3": {"Y": 15.3, "Pd": 21.6, "Si": 17.9}}, "ground_state": {"method": "r²SCAN", "program": "our DFT code", "energy_above_hull_meV_per_atom": 19, "magnetic_order": "none"}, "run_times": {"this_property": ["Our DFT code, r²SCAN single point with Bader charges (11 atoms, 480 k-points): 40 s on 4 vCPUs (AMD EPYC)."]}}